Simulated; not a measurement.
{"formula": "NaPd5As2", "space_group": "Immm", "property": "plasma frequency and Fermi velocity", "method": {"name": "r²SCAN", "program": "The DFT code and BoltzTraP2 26.3.1", "known_error": "In our tests on 28 metals, its plasma frequencies missed the measured ones by 13% in the median and were mostly too high, most of all in the magnets Fe and FeSn, at 1.7 and 2.6 times the measured."}, "notes": ["BoltzTraP2 interpolated the bands from 6141 irreducible k-points. The sums over the Fermi surface are at 300 K, without spin–orbit coupling. The plasma frequency is Drude's, unscreened. All electrons are taken to have one mean free path λ, which isn't calculated. Correlations that make electrons heavier are left out."], "values": {"plasma_frequency_eV": 3.57, "rms_fermi_velocity_1e5_m_per_s": 4.39, "resistivity_times_mean_free_path_1e-16_ohm_m2": 18.9, "lowest_plasma_frequency_eV": 2.85, "highest_plasma_frequency_eV": 4.29, "resistivity_times_mean_free_path_along_best_axis_1e-16_ohm_m2": 13.7, "resistivity_times_mean_free_path_along_worst_axis_1e-16_ohm_m2": 27.4}, "structure": {"cell": {"a": 3.97, "b": 7.261, "c": 9.609}, "sites": [["Na", "2a", 0, 0, 0], ["Pd", "2d", 0.5, 0, 0.5], ["Pd", "8l", 0, 0.1922, 0.3481], ["As", "4j", 0.5, 0, 0.2481]], "relaxed_in": "r²SCAN", "starting_structure": "a calculated one from the Alexandria database"}, "ground_state": {"method": "r²SCAN", "program": "dft", "energy_above_hull_meV_per_atom": 15, "magnetic_order": "none"}, "notes_on_the_results": {"notes": ["The plasma frequency is 4.29 eV along b, 3.43 along c and 2.85 along a, with a root mean square of 3.57. On their own k-mesh, these sums have 0.44 states per eV and atom at the Fermi level.", "The resistivity times λ is 13.7 × 10⁻¹⁶ Ω m² along b, 20.2 along c and 27.4 along a, with a harmonic mean of 18.9."]}, "run_times": {"this_property": ["r²SCAN single point with band energies (8 atoms, 320 k-points, bands at 98 k-points): 30 s on 4 vCPUs (Intel Xeon).", "r²SCAN single point with band energies, 13 runs (8 atoms, 320 k-points): from 11 s (bands at 268 k-points) to 32 s (bands at 1,228 k-points) on 16 vCPUs, summing to 4.0 min.", "BoltzTraP2, band interpolation and Boltzmann transport, 4 runs (8 atoms, 5 bands): from 5 s (98 irreducible k-points) to 23 s (1,976 irreducible k-points) on 4 vCPUs (AMD EPYC), summing to 42 s.", "BoltzTraP2, band interpolation and Boltzmann transport (8 atoms, 5 bands, 6,141 irreducible k-points): 2.0 min on 32 vCPUs (AMD EPYC).", "Together these used 2.2 vCPU-hours."]}}